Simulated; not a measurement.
{"formula": "Ag2ScInO4", "space_group": "P-3m1", "property": "point defect", "of": {"defect": "F on O's site", "site": ["O", "2d", "1/3", "2/3", 0.0805]}, "method": {"name": "r²SCAN supercell at one k-point, searched from several starting structures in PBEsol, corrected for its size, and set against HSE06's band edges", "program": "VASP 6.6.1, with our DFT code for the band edges and the permittivity, and pydefect 0.10.1 for the correction"}, "notes": ["Charges from +1 to −1 were calculated, in a supercell of 72 atoms whose images lie 9.7 Å apart. There, at one mean-value k-point, away from Γ, VASP relaxed eleven defect structures with PBEsol, and then, with r²SCAN, the best at each charge that the defect held. A relaxation stops, often at its first step in the second functional, once it is predicted to gain under 4 meV more in the first or 8 meV in the second, and that gain is counted. One that runs out of steps may have up to 50 meV left. The size correction (after Kumagai and Oba) uses a static permittivity of 7.9 to 11.8 by axis. Of two sites it is on the one that is lowest at a charge of +1, by 0.34 eV in PBEsol. Its other charges were started only there, and on another site its levels may differ.", "Only the nearest neighbours are listed, so longer bonds may be left out.", "The remaining notes are on the crystal's structure and ground state.", "r²SCAN puts Cu's and Ag's filled d levels too high, so such a compound's gap is typically 0.8 to 1.5 eV too narrow, and can close."], "caution": "Some of these results are doubtful; see the notes after them.", "values": {"host_band_gap_eV": 2.18, "stable_charges": [1, 0], "transition_levels": [{"charges": "+1/0", "above_valence_band_eV": 2.13, "below_conduction_band_eV": 0.05, "kind": "shallow donor"}], "formation_energy_with_fermi_level_at_valence_band_top_eV": {"+1": -0.19, "0": 1.94}, "formation_energy_with_fermi_level_in_mid_gap_eV": 0.9, "growth_for_these_energies": {"chemical_potentials_from_elements_at_0_K_eV": {"F": -2.93, "O": -0.69}, "in_equilibrium_with": ["elemental Ag", "solid AgInO₂ from the Materials Project", "solid AgScO₂ from the Materials Project", "solid In₂O₃ from the Materials Project", "solid ScOF from the Materials Project"]}}, "structure": {"cell": {"a": 3.243, "c": 12.524}, "sites": [["Ag", "2d", "1/3", "2/3", 0.246], ["Sc", "1a", 0, 0, 0], ["In", "1b", 0, 0, 0.5], ["O", "2d", "1/3", "2/3", 0.0805], ["O", "2d", "1/3", "2/3", 0.4126]], "relaxed_in": "r²SCAN", "starting_structure": "a calculated one from the Open Quantum Materials Database"}, "ground_state": {"method": "r²SCAN", "program": "our DFT code", "energy_above_hull_meV_per_atom": 3, "magnetic_order": "none"}, "notes_on_the_results": {"notes": ["Aligned by the mean electrostatic potential, HSE06's valence-band top lies 0.64 eV below r²SCAN's, and its conduction-band bottom 0.29 eV above r²SCAN's, whose gap is 1.26 eV with the supercell's settings. Unless it is said below, a deep level stays put while those edges move, so its depth changes by that edge's shift.", "The level (+1/0) is shallow: no deeper state of its electron was found by a search that began in PBEsol, and a hydrogen-like model with a calculated band mass of 0.4 free-electron masses binds it by roughly 0.052 eV.", "At a charge of +1, it has 1 Ag at 2.17 Å and 3 Sc at 2.28 Å, where O had 1 Ag at 2.07 Å and 3 Sc at 2.13 Å.", "By these energies the crystal can't form from O₂ at 1000 K and 1 bar (−1.10 eV for O), so, of the growths that its competing phases allow, the one that needs the least of that gas is taken, whether or not it is the best. These energies put the crystal 3 meV per atom above its competing phases of other formulas, which is within the functional's error, so it is taken as level with them, which narrows the chemical potentials' range or fixes them.", "At a charge of −1 the extra electrons spread widely from each of the search's usual starting structures that settled in PBEsol, whose conduction band lies too low. So four distorted starting structures were relaxed again at a k-point where that band lies 0.80 eV higher. None gave a settled structure with those electrons localised in the gap. A DX centre isn't ruled out.", "With the Fermi level less than 0.19 eV above the valence-band top its energy is below zero, so it would form until it had pushed the Fermi level back."], "on_the_method": {"known_error": "Twenty donors' levels were 0.15 eV from measured ones on average, but the seven deeper than 0.1 eV were 0.4 off and the worst 1.4; formation energies were 0.5 eV off for Schottky and Frenkel pairs, nearly all in halides, and a like calculation of neutral oxygen vacancies was 0.8 eV off."}}, "run_times": {"this_property": ["Our DFT code, r²SCAN single point (8 atoms, 98 k-points): 7 s on 4 vCPUs (Intel Xeon).", "Our DFT code, HSE06 single point with band energies (8 atoms, 225 k-points, bands at 2 k-points): 63 s on 16 vCPUs (AMD EPYC).", "Our DFT code, r²SCAN single point with band energies (8 atoms, 225 k-points, bands at 4 k-points): 7 s on 4 vCPUs (Intel Xeon).", "Our DFT code, r²SCAN DFPT Γ-point phonons, permittivity and Born charges with their ground state (8 atoms, 225 k-points, further k-points of its own for the field's response): 25 s on 16 vCPUs (AMD EPYC).", "pydefect, finite-size charge corrections, 10 runs: 2 to 4 s each on 4 vCPUs (Intel Xeon), summing to 25 s.", "Its runs, timed or not, include those on the perfect crystal, and any on an element, but not those behind its hull of competing phases."]}}